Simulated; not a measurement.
{"material": "amorphous SiO₂/largely crystalline HfO₂ with an oxide layer of 75% Al and 25% Sn", "family": "dipole layers between amorphous silica and largely crystalline hafnia", "design": {"dopant": "Sn", "codopant": "Al", "share": 75}, "added_cations_1e14_per_cm2": {"Al": 5.44, "Sn": 1.81}, "method": "Learned potentials made this structure. NEP89 quenched the two films, and PET-MAD relaxed them, and then, with every mass set to 25 u, melted the middle of the stack at 5000 K, held it at 3200 K for 4.5 ps, cooled it to 1400 K in 9 ps and then to 100 K, and relaxed it. r²SCAN at 500 eV (PAW, Γ point, dipole correction) then relaxed it for up to 12 steps, towards 0.12 eV/Å. Atoms tagged 0 stayed where the potentials put them, and those tagged 2 moved as one body. The undoped stacks' and crystalline oxides' values were calculated beforehand in the DFT code, with the same PAW files. A threshold shift is the vacuum step of a blank, which is the same stack with a layer of HfO₂, less this stack's.", "check_against_measurements": "This method missed its check: for six elements, differences between mean shifts were 0.32 V off, where 0.25 was allowed and predicting no change gives 0.44. That supports a large change's direction, and not its size. The other quantities are unchecked. Measured with Al alone, in other stacks: +40 mV for each 10¹⁴/cm² (Suarez-Segovia et al., IEEE Electron Device Letters), and +0.12 V for 0.56 nm of its oxide (Zheng et al., IEEE Transactions on Electron Devices, 2022). No measured shift was compared for Sn.", "limits": "There is no silicon channel, gate metal or fixed charge, and the layer was put at the interface by hand. The potentials have no explicit long-range electrostatics. PET-MAD's energies favour large dipoles more than r²SCAN's do, so it probably exaggerates differences between layers. The slab's free faces can set its gap. The melt's height is fixed by an assumed volume for each oxide, which the added thickness mostly repeats.", "note": "This is one small glass. Its step scatters from glass to glass by 0.6 to 1.2 V, depending on the layer, so only the mean of many is a prediction. A state's shares are as the DFT code divides it among the atoms, and another division would give other shares.", "zero_of_the_shifts": "The blank only adds HfO₂ to HfO₂, which should shift nothing, yet its vacuum step lies 0.26 ± 0.05 V from that of the stack with no layer, for an unknown cause. So the zero of these shifts is unsure by about that much, and those from the blank were mostly more negative than the measured ones. This layer's mean shift is negative from the blank and positive from the stack with no layer, so the calculation doesn't show which way it moves a threshold.", "threshold_shift_of_all_cells_V": {"mean": -0.05, "standard_error": 0.076, "cells": 117, "mean_from_the_stack_with_no_layer": 0.253}, "r2SCAN": {"vacuum_step_hafnia_less_silica_eV": -0.687, "slab_gap_eV": 2.504, "highest_filled_state_shares": {"Si": 0.01, "O": 0.95, "Hf": 0.01, "Al": 0.03, "Sn": 0.01}, "lowest_empty_state_shares": {"Si": 0.03, "O": 0.55, "Hf": 0.01, "Al": 0.03, "Sn": 0.38}, "threshold_shift_V": -1.226, "largest_force_left_eV_per_angstrom": 0.114, "dopants": {"Al": {"effective_coordination_number": 3.8, "oxygen_bond_angstrom": 1.768, "share_of_its_oxygens_on_Si": 0.17, "share_of_its_oxygens_on_Hf": 0.61}, "Sn": {"effective_coordination_number": 4.93, "oxygen_bond_angstrom": 2.047, "share_of_its_oxygens_on_Si": 0.27, "share_of_its_oxygens_on_Hf": 0.45}}, "Si_O_Si_bridges": 44, "oxygens_on_one_Si": 8, "O_O_bonds": 0}, "structure_from_the_learned_potentials": {"cell_angstrom": [10.5, 10.5, 29.0], "elements": "Si Si O O O O Si Si O Si Si Si O O Si O O O O O Si Si Si O Si Si O O Si Si O Si O O O O O Si Si O O O O O O O O O O O Si O Si O O O Si O O O Si O O O O O O O O Si Si O O O O O O O O Hf Hf O Hf Hf O O Hf O O Hf Hf O O O Hf O O O O O O O Hf O O Hf Hf Hf Hf O O Hf Hf O O O Hf Hf O O O O O O Hf O O Hf Hf O O O O Hf O O Hf O O O Hf O Hf O O O O O Al O Al O O O O Al Al Al Sn O O O O Al Sn", "tags": "010100010111011111010101011000001110111100011011101101011010000110011010122222112222222112211212121211111112222112212221112122121212211111221111111111111111111111111", "positions_angstrom": [[0.085, 1.847, 6.435], [1.007, 8.082, 9.372], [5.733, 1.923, 9.097], [0.408, 5.98, 19.847], [9.48, 2.924, 5.804], [9.494, 8.159, 6.375], [8.336, 3.964, 6.43], [1.571, 9.045, 12.15], [6.788, 7.422, 6.145], [3.137, 4.304, 11.11], [6.958, 1.757, 10.18], [1.592, 1.308, 13.542], [6.843, 3.628, 5.856], [3.326, 5.833, 10.688], [3.932, 7.198, 11.326], [4.305, 4.051, 12.226], [4.952, 6.636, 12.494], [8.232, 9.78, 12.85], [8.656, 5.58, 6.326], [0.177, 8.569, 12.856], [0.212, 9.227, 6.726], [0.199, 3.426, 11.706], [4.4, 2.756, 8.702], [9.432, 4.32, 12.426], [8.275, 7.118, 6.807], [8.838, 6.968, 9.833], [3.661, 7.474, 15.198], [4.267, 8.167, 5.363], [3.259, 9.254, 6.114], [3.869, 7.798, 8.482], [1.657, 8.867, 6.002], [5.261, 3.991, 6.117], [9.086, 6.638, 16.22], [8.24, 5.571, 10.394], [1.2, 9.087, 10.6], [4.216, 2.88, 5.492], [2.826, 8.002, 12.199], [6.704, 10.441, 12.74], [6.213, 5.398, 15.604], [3.48, 3.282, 9.918], [1.594, 2.156, 5.886], [10.28, 0.24, 6.239], [2.362, 7.375, 8.91], [4.564, 7.93, 9.992], [2.026, 10.445, 12.743], [8.092, 7.309, 8.427], [8.349, 1.499, 9.384], [2.974, 2.106, 13.761], [7.296, 3.166, 10.949], [3.715, 9.208, 7.684], [7.982, 4.486, 11.551], [8.688, 8.097, 10.975], [5.203, 6.975, 6.042], [6.889, 4.992, 12.611], [8.313, 3.641, 8.011], [0.515, 2.091, 12.517], [9.072, 8.451, 12.523], [0.012, 2.103, 8.036], [10.443, 6.866, 9.569], [4.516, 6.73, 7.482], [3.172, 1.799, 6.163], [5.078, 5.465, 5.417], [3.427, 1.845, 7.774], [1.609, 4.214, 11.633], [10.056, 3.353, 10.213], [3.462, 0.288, 5.606], [4.916, 3.97, 7.729], [0.766, 0.963, 14.858], [6.609, 0.618, 11.244], [9.313, 2.744, 8.904], [5.318, 5.105, 12.905], [0.502, 9.185, 8.344], [7.56, 0.329, 17.819], [4.294, 4.285, 21.824], [1.818, 2.53, 23.582], [4.627, 6.035, 23.635], [9.877, 2.528, 23.636], [1.818, 6.032, 23.582], [4.775, 9.993, 16.074], [9.588, 6.089, 18.246], [3.184, 9.532, 22.108], [7.067, 9.534, 23.58], [5.772, 7.781, 23.21], [0.52, 4.277, 23.211], [4.294, 0.783, 21.825], [1.766, 7.783, 21.623], [0.519, 7.779, 23.21], [0.663, 4.864, 17.669], [0.226, 9.652, 19.899], [0.523, 0.778, 23.211], [8.435, 9.531, 22.108], [1.054, 6.269, 15.236], [5.809, 2.826, 19.007], [9.547, 0.78, 21.824], [4.044, 2.353, 18.136], [7.017, 7.778, 21.623], [7.632, 4.689, 15.219], [1.818, 9.53, 23.582], [2.817, 9.434, 19.724], [7.068, 6.034, 23.583], [2.99, 2.409, 19.981], [4.976, 0.456, 18.709], [7.148, 4.229, 19.464], [8.661, 7.172, 13.464], [3.291, 4.269, 18.293], [1.46, 7.816, 19.569], [1.588, 4.276, 19.507], [3.183, 6.034, 22.109], [5.769, 0.781, 23.211], [4.626, 9.531, 23.635], [7.064, 2.53, 23.58], [3.669, 9.576, 17.755], [9.308, 9.618, 18.361], [9.877, 6.029, 23.633], [1.767, 4.282, 21.625], [5.113, 4.689, 14.496], [8.434, 2.528, 22.11], [8.434, 6.029, 22.108], [4.624, 2.535, 23.637], [7.836, 9.536, 19.982], [2.665, 3.864, 15.788], [10.493, 7.883, 18.185], [9.544, 4.277, 21.825], [8.083, 2.497, 20.028], [3.184, 2.534, 22.108], [7.016, 0.781, 21.624], [0.475, 2.663, 19.54], [5.769, 4.283, 23.212], [5.242, 8.517, 14.712], [7.014, 4.283, 21.626], [2.966, 6.176, 20.008], [1.767, 0.784, 21.624], [9.545, 7.78, 21.821], [6.758, 7.676, 19.518], [8.238, 6.088, 19.884], [2.658, 7.388, 17.738], [6.766, 0.951, 19.493], [6.462, 6.958, 15.262], [4.295, 7.783, 21.822], [9.877, 9.529, 23.635], [1.346, 0.896, 19.457], [8.388, 4.346, 17.841], [4.211, 6.093, 18.354], [2.653, 0.91, 17.816], [4.93, 2.232, 16.183], [5.595, 5.212, 17.054], [5.092, 8.088, 18.47], [5.606, 9.251, 12.894], [3.862, 2.996, 14.958], [7.915, 7.91, 17.912], [0.483, 10.368, 16.147], [10.119, 4.033, 15.337], [0.11, 0.548, 17.768], [7.052, 9.33, 15.41], [9.514, 9.346, 16.248], [1.191, 4.624, 16.02], [2.114, 7.568, 15.967], [8.158, 8.164, 16.099], [9.522, 5.776, 14.523], [5.757, 5.841, 19.643], [6.407, 1.053, 13.868], [1.89, 9.285, 16.311], [8.07, 1.997, 15.933], [8.577, 3.55, 16.234], [6.566, 0.778, 15.88]]}, "structure_after_r2SCAN": {"cell_angstrom": [10.5, 10.5, 29.0], "elements": "Si Si O O O O Si Si O Si Si Si O O Si O O O O O Si Si Si O Si Si O O Si Si O Si O O O O O Si Si O O O O O O O O O O O Si O Si O O O Si O O O Si O O O O O O O O Si Si O O O O O O O O Hf Hf O Hf Hf O O Hf O O Hf Hf O O O Hf O O O O O O O Hf O O Hf Hf Hf Hf O O Hf Hf O O O Hf Hf O O O O O O Hf O O Hf Hf O O O O Hf O O Hf O O O Hf O Hf O O O O O Al O Al O O O O Al Al Al Sn O O O O Al Sn", "tags": "010100010111011111010101011000001110111100011011101101011010000110011010122222112222222112211212121211111112222112212221112122121212211111221111111111111111111111111", "positions_angstrom": [[0.085, 1.847, 6.435], [1.019, 8.101, 9.383], [5.733, 1.923, 9.097], [0.217, 6.066, 19.809], [9.48, 2.924, 5.804], [9.494, 8.159, 6.375], [8.336, 3.964, 6.43], [1.552, 9.079, 12.149], [6.788, 7.422, 6.145], [3.121, 4.327, 11.094], [6.958, 1.78, 10.181], [1.548, 1.352, 13.53], [6.843, 3.628, 5.856], [3.3, 5.863, 10.691], [3.91, 7.224, 11.33], [4.29, 4.075, 12.203], [4.93, 6.663, 12.493], [8.178, 9.797, 12.866], [8.656, 5.58, 6.326], [0.134, 8.611, 12.812], [0.212, 9.227, 6.726], [0.179, 3.454, 11.688], [4.4, 2.756, 8.702], [9.414, 4.336, 12.406], [8.275, 7.118, 6.807], [8.834, 7.009, 9.842], [3.556, 7.561, 15.23], [4.267, 8.167, 5.363], [3.259, 9.254, 6.114], [3.869, 7.798, 8.482], [1.657, 8.867, 6.002], [5.261, 3.991, 6.117], [8.973, 6.735, 16.174], [8.229, 5.629, 10.418], [1.241, 9.131, 10.586], [4.216, 2.88, 5.492], [2.803, 8.026, 12.208], [6.661, 10.482, 12.746], [6.117, 5.464, 15.596], [3.475, 3.313, 9.898], [1.594, 2.156, 5.886], [10.28, 0.24, 6.239], [2.362, 7.375, 8.91], [4.555, 7.94, 9.991], [2.0, 10.467, 12.774], [8.092, 7.309, 8.427], [8.354, 1.505, 9.395], [2.919, 2.17, 13.731], [7.286, 3.214, 10.907], [3.715, 9.208, 7.684], [7.964, 4.517, 11.547], [8.655, 8.188, 10.928], [5.203, 6.975, 6.042], [6.861, 4.999, 12.608], [8.313, 3.641, 8.011], [0.489, 2.102, 12.469], [9.028, 8.488, 12.49], [0.012, 2.103, 8.036], [10.444, 6.9, 9.612], [4.516, 6.73, 7.482], [3.172, 1.799, 6.163], [5.078, 5.465, 5.417], [3.427, 1.845, 7.774], [1.593, 4.238, 11.62], [10.053, 3.382, 10.193], [3.462, 0.288, 5.606], [4.916, 3.97, 7.729], [0.695, 1.045, 14.836], [6.606, 0.654, 11.251], [9.313, 2.744, 8.904], [5.291, 5.13, 12.893], [0.502, 9.185, 8.344], [7.362, 0.41, 17.791], [4.067, 4.386, 21.782], [1.591, 2.63, 23.54], [4.4, 6.136, 23.594], [9.65, 2.628, 23.595], [1.591, 6.133, 23.541], [4.653, 10.081, 16.053], [9.422, 6.173, 18.221], [2.957, 9.632, 22.067], [6.84, 9.634, 23.539], [5.545, 7.882, 23.169], [0.293, 4.378, 23.17], [4.067, 0.884, 21.783], [1.539, 7.883, 21.582], [0.292, 7.879, 23.169], [0.519, 4.956, 17.626], [0.03, 9.758, 19.866], [0.296, 0.879, 23.17], [8.208, 9.631, 22.067], [0.96, 6.32, 15.192], [5.628, 2.923, 18.953], [9.32, 0.88, 21.782], [3.862, 2.458, 18.076], [6.79, 7.879, 21.582], [7.536, 4.747, 15.223], [1.591, 9.631, 23.54], [2.623, 9.536, 19.673], [6.841, 6.134, 23.542], [2.794, 2.516, 19.926], [4.771, 0.566, 18.698], [6.961, 4.321, 19.414], [8.62, 7.162, 13.359], [3.118, 4.371, 18.255], [1.276, 7.907, 19.533], [1.409, 4.359, 19.467], [2.956, 6.135, 22.068], [5.542, 0.882, 23.17], [4.399, 9.632, 23.594], [6.837, 2.631, 23.539], [3.516, 9.673, 17.717], [9.14, 9.715, 18.329], [9.65, 6.129, 23.592], [1.54, 4.382, 21.584], [5.041, 4.731, 14.481], [8.206, 2.629, 22.068], [8.207, 6.13, 22.067], [4.397, 2.635, 23.595], [7.646, 9.63, 19.94], [2.565, 3.904, 15.768], [10.313, 7.973, 18.16], [9.317, 4.378, 21.783], [7.878, 2.593, 19.986], [2.957, 2.634, 22.067], [6.789, 0.881, 21.583], [0.288, 2.754, 19.497], [5.542, 4.383, 23.171], [5.136, 8.585, 14.702], [6.787, 4.383, 21.584], [2.777, 6.273, 19.967], [1.54, 0.884, 21.582], [9.318, 7.881, 21.78], [6.587, 7.77, 19.476], [8.047, 6.187, 19.835], [2.48, 7.466, 17.713], [6.567, 1.048, 19.46], [6.363, 7.013, 15.205], [4.068, 7.884, 21.781], [9.65, 9.629, 23.594], [1.173, 0.993, 19.41], [8.245, 4.422, 17.809], [4.044, 6.184, 18.33], [2.484, 1.005, 17.762], [4.831, 2.318, 16.152], [5.462, 5.31, 17.034], [4.916, 8.181, 18.446], [5.535, 9.313, 12.886], [3.787, 3.084, 14.921], [7.746, 7.994, 17.864], [0.344, 10.455, 16.117], [10.015, 4.092, 15.327], [-0.06, 0.642, 17.723], [6.921, 9.398, 15.39], [9.374, 9.438, 16.209], [1.095, 4.682, 16.002], [1.979, 7.642, 15.947], [8.035, 8.248, 16.074], [9.428, 5.832, 14.52], [5.573, 5.938, 19.616], [6.36, 1.116, 13.847], [1.736, 9.358, 16.27], [8.006, 2.032, 15.898], [8.473, 3.593, 16.223], [6.454, 0.861, 15.861]]}, "run_times": ["melt and quench of 2 cells with the learned potential PET-MAD, 64 runs (165 atoms): 2,051 to 6,573 s each on 4 vCPUs (AMD EPYC, Intel Xeon).", "r²SCAN relaxation, 127 runs (165 atoms): 98 to 1,062 s each on 16 vCPUs (AMD EPYC, Intel Xeon).", "HSE06 single point, 3 runs (165 atoms): 389 to 684 s each on 16 vCPUs (AMD EPYC)."]}